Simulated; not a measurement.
{"material": "amorphous Ta₀.₈Nb₀.₂O₁.₅₂N₀.₆₅ on monolayer MoS₂", "family": "amorphous insulators on monolayer channels", "design": {"channel": "MoS2", "host": "Ta", "guest": "Nb", "share": 0.2, "nitrogen": 0.3}, "what": "one periodic stack of amorphous Ta₀.₈Nb₀.₂O₁.₅₂N₀.₆₅ and monolayer MoS₂, with two interfaces", "formula": "Mo12Nb7Ta28H8N23O57S24", "method": "A stack is periodic, with one perfect trigonal prismatic sheet of 12 formula units between the two faces of a film of the insulator. The film was melted and quenched alone by the learned potential PET-MAD, with every mass set to 25 u, and four hydrogens on each face, which extra anions balance (two H₂O in an oxide). Restraints kept it within 21 Å, the anions apart, and each hydrogen on an anion near its face. That potential, with D3's dispersion, laid the sheet on the film and set the stack's height. Then r²SCAN+rVV10 relaxed its atoms for up to about eight steps at Γ, and r²SCAN at one other k-point lined up the sheet and the film's middle by the potentials at their atoms. The insulator's edges are medians over 6 cells of the glass alone, which PET-MAD quenched and r²SCAN relaxed. They are from PBE0 with 1/ε∞ of exact exchange, in one snapshot of PET-MAD's zero-point and 300 K vibrations. The sheet is cut from the 2H crystal, as r²SCAN+rVV10 relaxes that. Its edges are the free sheet's in HSE06, each moved as spin–orbit coupling moves r²SCAN's. The code is our DFT code, but for the crystal, the spin–orbit shifts and the glass's ε∞, which are VASP's.", "check_against_measurements": {"summary": "This method failed its check, against 20 barriers for holes by photoemission on MoS₂ and WS₂ of one or more layers. A change of insulator was 1.31 eV off (root mean square), where 0.5 was allowed and predicting no change gives 1.28. The values were 1.0 eV off, and the worst, one each of TiO₂ and ZnO, 2.5 eV. Three changes of channel on silica were 0.95 eV off, against 0.57. Six conduction edges by internal photoemission were from 0.4 eV too low to 1.4 eV too high. These figures are from before hydrogen was tethered to the anions in the melt. The channel's gap, which the barrier for electrons subtracts, is unchecked, as are the density, the permittivity and the bonds.", "properties": {}}, "caveats": ["The barriers rest on the dipoles of the film's faces, which the potential and the assumed amount of hydrogen set, and the standard errors leave that out. The potential feels no long-range field, and nothing keeps a film unpolarised. So a stack's barriers are for the film's middle, between faces whose own can differ by 2 eV. An insulator that is grown on a sheet may meet it quite differently, and its screening of the sheet's gap isn't included.", "A stack has a gap if r²SCAN gives it over 0.3 eV at its one k-point. The others are averaged in, and the mean is unsound if they are the majority.", "By our own rule, a cell is partly crystallised if its cations' strongest Bragg peak is over half a perfect crystal's. Glassy ones have 0.15 to 0.4 of it, and some lie between.", "The hybrid's gaps of these glasses can miss those of real films by about 2 eV either way. Silica's is 9.9 eV against a measured 8.9 (Afanas'ev and Stesmans, 2000).", "The quick quench leaves defects in some films, such as molecules of water, or silicon with under four anions."], "this_stack": {"electron_barrier_ev": 0.558, "hole_barrier_ev": 0.999, "r2scan_gap_at_one_k_point_ev": 2.08}, "mean_of_all_stacks": {"electron_barrier_ev": 0.465, "hole_barrier_ev": 1.091, "percent_with_a_gap": 100.0}, "partly_crystallised": false, "strongest_bragg_peak_of_the_cations": 0.217, "closest_pair_across_without_hydrogen": {"atoms": "S–O", "angstrom": 3.08}, "hydrogens_on_no_anion": 0, "oxygens_with_two_or_more_hydrogens": 1, "quench_ps": 14.1, "structure_from_learned_potential": {"lattice_angstrom": [[11.0, 0.0, 0.0], [-5.5, 9.526, 0.0], [0.0, 0.0, 26.297]], "sites_fractional": [["Mo", 0.1655, 0.6705, 0.0667], ["S", 0.8335, 0.3376, 0.0065], ["S", 0.8307, 0.337, 0.1246], ["Mo", 0.3318, 0.0031, 0.0657], ["S", 0.9997, 0.6701, 0.007], ["S", 0.9979, 0.6701, 0.1253], ["Mo", 0.1664, 0.1699, 0.0662], ["S", 0.8329, 0.8364, 0.0064], ["S", 0.8322, 0.8355, 0.1243], ["Mo", 0.3336, 0.5028, 0.0667], ["S", 0.9999, 0.1708, 0.0071], ["S", 0.9991, 0.1696, 0.1251], ["Mo", 0.4981, 0.8357, 0.0651], ["S", 0.1664, 0.5034, 0.0089], ["S", 0.1658, 0.5035, 0.1258], ["Mo", 0.4979, 0.3361, 0.0656], ["S", 0.1657, 0.0036, 0.0068], ["S", 0.166, 0.0029, 0.1251], ["Mo", 0.6655, 0.6693, 0.0653], ["S", 0.3318, 0.3366, 0.007], ["S", 0.3328, 0.3362, 0.1254], ["Mo", 0.8321, 0.0028, 0.0655], ["S", 0.4981, 0.6683, 0.0065], ["S", 0.5009, 0.6716, 0.1247], ["Mo", 0.6647, 0.1706, 0.0649], ["S", 0.3307, 0.8358, 0.0066], ["S", 0.3336, 0.8378, 0.125], ["Mo", 0.8322, 0.5036, 0.0656], ["S", 0.4974, 0.1697, 0.0062], ["S", 0.4986, 0.17, 0.1246], ["Mo", 0.9994, 0.8365, 0.0658], ["S", 0.6652, 0.5026, 0.0064], ["S", 0.665, 0.5027, 0.1241], ["Mo", 0.9983, 0.3362, 0.0665], ["S", 0.6655, 0.0031, 0.0059], ["S", 0.6633, 0.004, 0.1236], ["O", 0.3556, 0.7788, 0.8514], ["Nb", 0.6414, 0.9777, 0.6938], ["O", 0.4324, 0.247, 0.3943], ["O", 0.9283, 0.1955, 0.438], ["O", 0.494, 0.9399, 0.4355], ["O", 0.2103, 0.921, 0.47], ["Ta", 0.4496, 0.6104, 0.7288], ["Ta", 0.2148, 0.6175, 0.832], ["O", 0.1004, 0.4962, 0.2872], ["N", 0.7124, 0.4347, 0.5646], ["Ta", 0.8495, 0.2974, 0.4682], ["O", 0.0348, 0.3935, 0.8043], ["Ta", 0.5974, 0.3903, 0.7427], ["O", 0.4915, 0.1244, 0.5883], ["O", 0.3947, 0.3415, 0.2567], ["N", 0.3761, 0.7247, 0.3518], ["Ta", 0.5119, 0.1285, 0.4136], ["Ta", 0.3046, 0.4679, 0.6313], ["O", 0.2073, 0.336, 0.5593], ["Ta", 0.086, 0.7552, 0.7409], ["O", 0.6902, 0.116, 0.7397], ["O", 0.4098, 0.896, 0.5323], ["Ta", 0.8304, 0.8531, 0.534], ["N", 0.1342, 0.7879, 0.3753], ["O", 0.7834, 0.9777, 0.2202], ["O", 0.1621, 0.5109, 0.8927], ["O", 0.2424, 0.0792, 0.2882], ["Nb", 0.305, 0.8055, 0.3999], ["O", 0.4157, 0.6485, 0.6572], ["O", 0.7045, 0.2298, 0.4109], ["Ta", 0.9542, 0.0996, 0.382], ["O", 0.8948, 0.6592, 0.6347], ["N", 0.2601, 0.6943, 0.4635], ["Nb", 0.1865, 0.5805, 0.5214], ["N", 0.9694, 0.2754, 0.7175], ["N", 0.7565, 0.3956, 0.7728], ["O", 0.5306, 0.7198, 0.433], ["O", 0.7481, 0.1277, 0.6339], ["N", 0.8678, 0.3909, 0.6272], ["O", 0.18, 0.8228, 0.6684], ["Ta", 0.5955, 0.8016, 0.3669], ["O", 0.5673, 0.5467, 0.7562], ["N", 0.2596, 0.812, 0.2631], ["O", 0.0567, 0.5857, 0.7056], ["Ta", 0.8248, 0.6587, 0.3166], ["O", 0.7577, 0.9437, 0.3954], ["Nb", 0.2264, 0.0998, 0.7392], ["N", 0.3009, 0.5559, 0.7779], ["O", 0.7949, 0.9434, 0.685], ["O", 0.3012, 0.3942, 0.453], ["Nb", 0.3308, 0.9874, 0.6383], ["O", 0.8593, 0.6966, 0.3868], ["Ta", 0.6941, 0.2508, 0.5875], ["O", 0.6744, 0.8763, 0.5165], ["O", 0.9962, 0.0469, 0.5176], ["N", 0.7586, 0.2091, 0.5276], ["Ta", 0.4829, 0.5177, 0.277], ["Ta", 0.0229, 0.8309, 0.4276], ["N", 0.6177, 0.3814, 0.6713], ["N", 0.4637, 0.4516, 0.5944], ["N", 0.2112, 0.9953, 0.5809], ["O", 0.4271, 0.4886, 0.349], ["O", 0.4902, 0.1587, 0.4816], ["O", 0.8194, 0.4788, 0.3136], ["O", 0.8172, 0.243, 0.2427], ["O", 0.6198, 0.9439, 0.3133], ["O", 0.0448, 0.1709, 0.6213], ["Ta", 0.7893, 0.068, 0.2822], ["N", 0.8923, 0.7556, 0.4891], ["O", 0.0604, 0.0006, 0.6954], ["O", 0.0876, 0.6715, 0.8034], ["Nb", 0.3363, 0.022, 0.5229], ["O", 0.5614, 0.4767, 0.4831], ["O", 0.037, 0.4205, 0.4952], ["N", 0.0369, 0.9961, 0.4094], ["N", 0.2146, 0.9451, 0.7669], ["O", 0.1479, 0.2502, 0.3626], ["N", 0.8831, 0.2285, 0.3366], ["O", 0.9258, 0.904, 0.5991], ["O", 0.4745, 0.9452, 0.6608], ["N", 0.6853, 0.5849, 0.2478], ["O", 0.7665, 0.1798, 0.8376], ["N", 0.9846, 0.7904, 0.2868], ["Ta", 0.3918, 0.42, 0.5249], ["N", 0.4004, 0.6147, 0.2475], ["Ta", 0.324, 0.3357, 0.391], ["Ta", 0.9569, 0.2741, 0.6456], ["O", 0.8286, 0.4665, 0.4655], ["Ta", 0.4805, 0.7896, 0.4927], ["O", 0.5478, 0.8089, 0.7356], ["N", 0.2946, 0.3996, 0.6991], ["O", 0.9142, 0.0209, 0.3116], ["O", 0.307, 0.2054, 0.5226], ["O", 0.7101, 0.6706, 0.5596], ["N", 0.1259, 0.4622, 0.6251], ["O", 0.5032, 0.0608, 0.8516], ["O", 0.6618, 0.7049, 0.3264], ["Ta", 0.1491, 0.3555, 0.7545], ["Ta", 0.2846, 0.6631, 0.285], ["Ta", 0.8394, 0.285, 0.7793], ["O", 0.3381, 0.1265, 0.6756], ["O", 0.1153, 0.6614, 0.5679], ["Ta", 0.1824, 0.8945, 0.3053], ["Ta", 0.8853, 0.838, 0.6699], ["N", 0.3808, 0.6076, 0.5312], ["O", 0.157, 0.2037, 0.7815], ["Ta", 0.1311, 0.125, 0.5669], ["Ta", 0.9071, 0.3724, 0.295], ["Ta", 0.7468, 0.5485, 0.5052], ["O", 0.9166, 0.7483, 0.7313], ["O", 0.4282, 0.2374, 0.7636], ["O", 0.3863, 0.9975, 0.3631], ["O", 0.688, 0.6822, 0.6654], ["Nb", 0.6581, 0.5231, 0.6238], ["Ta", 0.0192, 0.5789, 0.6342], ["H", 0.2994, 0.1742, 0.2733], ["H", 0.718, 0.6743, 0.2266], ["H", 0.6931, 0.5153, 0.2244], ["H", 0.8531, 0.0036, 0.1938], ["H", 0.6607, 0.1274, 0.8451], ["H", 0.4509, 0.9572, 0.8526], ["H", 0.2048, 0.5466, 0.9254], ["H", 0.4563, 0.0862, 0.8264]]}, "structure_after_r2scan": {"lattice_angstrom": [[11.0, 0.0, 0.0], [-5.5, 9.526, 0.0], [0.0, 0.0, 26.297]], "sites_fractional": [["Mo", 0.1342, 0.6591, 0.0658], ["S", 0.8015, 0.3254, 0.0053], ["S", 0.7994, 0.3254, 0.1242], ["Mo", 0.3007, 0.9917, 0.065], ["S", 0.9687, 0.6587, 0.0056], ["S", 0.9666, 0.6584, 0.1247], ["Mo", 0.1339, 0.1584, 0.0653], ["S", 0.8009, 0.8254, 0.0054], ["S", 0.8004, 0.8237, 0.1236], ["Mo", 0.3011, 0.4916, 0.0657], ["S", 0.9673, 0.159, 0.0059], ["S", 0.967, 0.1582, 0.1246], ["Mo", 0.4669, 0.8249, 0.0645], ["S", 0.1339, 0.4919, 0.0075], ["S", 0.134, 0.4917, 0.1253], ["Mo", 0.4666, 0.3243, 0.0648], ["S", 0.1342, 0.9923, 0.0057], ["S", 0.134, 0.9914, 0.1246], ["Mo", 0.6333, 0.6579, 0.0643], ["S", 0.2998, 0.3251, 0.0058], ["S", 0.3011, 0.3247, 0.1248], ["Mo", 0.8, 0.9918, 0.0648], ["S", 0.4657, 0.6572, 0.0052], ["S", 0.4687, 0.6594, 0.1242], ["Mo", 0.6336, 0.1588, 0.0644], ["S", 0.2996, 0.8245, 0.0056], ["S", 0.3018, 0.826, 0.1246], ["Mo", 0.801, 0.4919, 0.0646], ["S", 0.4665, 0.1581, 0.0052], ["S", 0.4674, 0.1585, 0.1242], ["Mo", 0.9679, 0.8251, 0.0648], ["S", 0.6336, 0.491, 0.0052], ["S", 0.6336, 0.491, 0.1236], ["Mo", 0.9665, 0.3247, 0.0656], ["S", 0.6337, 0.9917, 0.005], ["S", 0.6323, 0.9922, 0.1236], ["O", 0.3719, 0.786, 0.8459], ["Nb", 0.6538, 0.9785, 0.6931], ["O", 0.4382, 0.248, 0.3927], ["O", 0.9384, 0.2017, 0.4369], ["O", 0.4975, 0.9385, 0.4341], ["O", 0.217, 0.9182, 0.4694], ["Ta", 0.4604, 0.6104, 0.727], ["Ta", 0.2299, 0.6218, 0.8305], ["O", 0.1063, 0.5031, 0.2874], ["N", 0.7268, 0.4391, 0.565], ["Ta", 0.8544, 0.2986, 0.4665], ["O", 0.0444, 0.3959, 0.8036], ["Ta", 0.6079, 0.3924, 0.7435], ["O", 0.5042, 0.1301, 0.5882], ["O", 0.4178, 0.3612, 0.2582], ["N", 0.3804, 0.7256, 0.3544], ["Ta", 0.5131, 0.1265, 0.4128], ["Ta", 0.3076, 0.4559, 0.6309], ["O", 0.2154, 0.3378, 0.5575], ["Ta", 0.0979, 0.7605, 0.7407], ["O", 0.7018, 0.1182, 0.7385], ["O", 0.4217, 0.8986, 0.5329], ["Ta", 0.8401, 0.857, 0.535], ["N", 0.1344, 0.778, 0.3772], ["O", 0.7669, 0.9684, 0.2231], ["O", 0.1863, 0.5191, 0.8921], ["O", 0.2582, 0.0916, 0.2893], ["Nb", 0.3041, 0.7992, 0.4036], ["O", 0.4233, 0.6387, 0.6555], ["O", 0.7057, 0.2293, 0.4104], ["Ta", 0.9629, 0.105, 0.3807], ["O", 0.9112, 0.6668, 0.6346], ["N", 0.2678, 0.6887, 0.4672], ["Nb", 0.193, 0.5718, 0.5247], ["N", 0.9789, 0.2763, 0.717], ["N", 0.7677, 0.3982, 0.7734], ["O", 0.5397, 0.723, 0.4345], ["O", 0.7632, 0.129, 0.6316], ["N", 0.8774, 0.39, 0.6275], ["O", 0.2005, 0.8308, 0.6717], ["Ta", 0.6015, 0.8099, 0.369], ["O", 0.577, 0.5478, 0.756], ["N", 0.273, 0.8252, 0.2671], ["O", 0.0664, 0.5894, 0.7043], ["Ta", 0.8344, 0.6694, 0.3177], ["O", 0.7686, 0.9486, 0.3969], ["Nb", 0.2389, 0.1037, 0.7411], ["N", 0.3107, 0.5571, 0.7757], ["O", 0.8072, 0.9448, 0.6837], ["O", 0.3106, 0.3925, 0.4538], ["Nb", 0.3446, 0.9946, 0.639], ["O", 0.8587, 0.7022, 0.3887], ["Ta", 0.7055, 0.2526, 0.586], ["O", 0.6826, 0.8779, 0.5184], ["O", 0.0047, 0.0514, 0.5183], ["N", 0.7617, 0.2057, 0.5253], ["Ta", 0.4992, 0.5376, 0.2784], ["Ta", 0.0274, 0.833, 0.4264], ["N", 0.6292, 0.3851, 0.672], ["N", 0.4686, 0.4438, 0.595], ["N", 0.2231, 0.9947, 0.5813], ["O", 0.4384, 0.4978, 0.3505], ["O", 0.4933, 0.1574, 0.4805], ["O", 0.8268, 0.4896, 0.3136], ["O", 0.8212, 0.247, 0.2438], ["O", 0.6236, 0.9572, 0.318], ["O", 0.0764, 0.1847, 0.6255], ["Ta", 0.7893, 0.0736, 0.2828], ["N", 0.9024, 0.7605, 0.4896], ["O", 0.0714, 0.9965, 0.6958], ["O", 0.1016, 0.6738, 0.8019], ["Nb", 0.3442, 0.017, 0.5225], ["O", 0.5738, 0.4815, 0.4838], ["O", 0.0367, 0.4204, 0.4974], ["N", 0.0508, 0.0016, 0.4059], ["N", 0.2219, 0.9498, 0.7701], ["O", 0.1562, 0.2571, 0.362], ["N", 0.8902, 0.2365, 0.3372], ["O", 0.9435, 0.9147, 0.5993], ["O", 0.4908, 0.9523, 0.6595], ["N", 0.7015, 0.6115, 0.247], ["O", 0.7724, 0.1794, 0.8372], ["N", 0.9991, 0.8034, 0.2914], ["Ta", 0.4012, 0.4144, 0.5238], ["N", 0.4114, 0.6305, 0.2498], ["Ta", 0.3329, 0.3402, 0.3899], ["Ta", 0.9657, 0.272, 0.6455], ["O", 0.8377, 0.4714, 0.4629], ["Ta", 0.4885, 0.7848, 0.495], ["O", 0.5579, 0.8091, 0.7333], ["N", 0.3017, 0.3931, 0.6996], ["O", 0.9177, 0.0282, 0.3109], ["O", 0.3141, 0.2024, 0.5236], ["O", 0.7233, 0.674, 0.5606], ["N", 0.1339, 0.4622, 0.6227], ["O", 0.5096, 0.0674, 0.8515], ["O", 0.6686, 0.7154, 0.3273], ["Ta", 0.1581, 0.3553, 0.7543], ["Ta", 0.2892, 0.6697, 0.2874], ["Ta", 0.8487, 0.286, 0.7796], ["O", 0.3484, 0.1327, 0.6759], ["O", 0.1276, 0.6648, 0.5679], ["Ta", 0.1994, 0.9084, 0.3099], ["Ta", 0.8996, 0.8385, 0.6698], ["N", 0.3936, 0.6059, 0.5325], ["O", 0.1632, 0.2028, 0.7823], ["Ta", 0.1396, 0.1234, 0.5678], ["Ta", 0.9122, 0.38, 0.2952], ["Ta", 0.7601, 0.5524, 0.5049], ["O", 0.9243, 0.7458, 0.732], ["O", 0.4409, 0.237, 0.7643], ["O", 0.3746, 0.9918, 0.3644], ["O", 0.6997, 0.6827, 0.665], ["Nb", 0.6637, 0.5227, 0.6233], ["Ta", 0.0289, 0.5783, 0.6334], ["H", 0.3173, 0.1851, 0.274], ["H", 0.7359, 0.7046, 0.2283], ["H", 0.7098, 0.5448, 0.2224], ["H", 0.8213, 0.9774, 0.1934], ["H", 0.6667, 0.1316, 0.8451], ["H", 0.4599, 0.9637, 0.8497], ["H", 0.2326, 0.555, 0.9242], ["H", 0.468, 0.0961, 0.8251]]}, "definitions": "The barrier for holes is the channel's valence edge less the insulator's, and that for electrons is the insulator's conduction edge less the channel's. By our own rule, the glass's valence edge passes over one filled level for every 20 anions, which in oxides usually puts it 0.2 to 0.7 eV under the highest, and with nitrogen can put it further. Its conduction edge passes over up to as many empty levels that are spread over fewer than ten atoms.", "run_times": ["r²SCAN and HSE06 on the channel in our DFT code, 2 runs (3 to 12 atoms): 8 to 30 s each on 16 vCPUs (AMD EPYC, Intel Xeon).", "melt, quench and vibrations of the glass with PET-MAD, 6 runs (95 atoms): 1,629 to 1,989 s each on 4 vCPUs (AMD EPYC).", "r²SCAN relaxation of the glass in our DFT code, 6 runs (95 atoms): 158 to 408 s each on 16 vCPUs (AMD EPYC, Intel Xeon).", "levels of the glass in our DFT code, once with HSE06 and twice with dielectric-dependent PBE0, 6 runs (95 atoms): 181 to 330 s each on 16 vCPUs (AMD EPYC, Intel Xeon).", "melt and quench of the film with PET-MAD, 16 runs (123 atoms): 749 to 2,502 s each on 4 vCPUs (AMD EPYC, Intel Xeon).", "relaxation of the sheet on the film with PET-MAD and D3, 16 runs (159 atoms): 162 to 1,075 s each on 4 vCPUs (AMD EPYC, Intel Xeon).", "r²SCAN+rVV10 relaxation of the stack in our DFT code, 16 runs (159 atoms): 79 to 148 s each on 16 vCPUs (AMD EPYC, Intel Xeon)."]}